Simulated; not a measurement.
{"formula": "AgCu2PS4", "space_group": "I-42m", "property": "point defect", "of": {"defect": "Mg on Cu's site"}, "method": {"name": "r²SCAN supercell at one k-point, searched from several starting structures in PBEsol, corrected for its size, and set against HSE06's band edges", "program": "VASP 6.6.1, with our DFT code for the band edges and the permittivity, and pydefect 0.10.1 for the correction"}, "notes": ["Charges from +1 to −1 were calculated, in a supercell of 48 atoms whose images lie 10.0 Å apart. There, at one mean-value k-point, away from Γ, VASP relaxed eleven defect structures with PBEsol, and then, with r²SCAN, the best at each charge that the defect held. A relaxation stops, often at its first step in the second functional, once it is predicted to gain under 4 meV more in the first or 8 meV in the second, and that gain is counted. One that runs out of steps may have up to 50 meV left. The size correction (after Kumagai and Oba) uses a static permittivity of 9.8 to 10.0 by axis.", "This Mg has its usual valence at a charge of +1, so at −1 the last electrons may be trapped on the host's atoms beside it, or lie in its own 3s shell. Only the nearest neighbours are listed, so longer bonds may be left out. HSE06 often makes so wide a gap too narrow, by a few tenths of an eV or, in the widest, by over 2 eV, so levels may lie further from one edge or both than is given, and one just inside the true gap may be missed. The edges' error also passes into the formation energies of charged states, and of those with a shallow or localised carrier.", "The remaining notes are on the crystal's structure and ground state.", "r²SCAN puts Cu's and Ag's filled d levels too high, so such a compound's gap is typically 0.6 to 1.1 eV too narrow, and can close."], "caution": "Some of these results are doubtful; see the notes after them.", "values": {"host_band_gap_eV": 2.53, "stable_charges": [1, -1], "further_charges_may_be_stable": true, "transition_levels": [{"charges": "+1/-1", "above_valence_band_eV": 1.98, "below_conduction_band_eV": 0.55}], "formation_energy_with_fermi_level_at_valence_band_top_eV": {"+1": -0.08, "-1": 3.89}, "formation_energy_with_fermi_level_in_mid_gap_eV": 1.19, "growth_for_these_energies": {"favours_the_defect": "most", "chemical_potentials_from_elements_at_0_K_eV": {"Mg": -2.93, "Cu": -0.3}, "in_equilibrium_with": ["solid Ag₃PS₄ from the Materials Project", "solid Cu₃PS₄ from the Materials Project", "solid MgS from the Materials Project", "solid Ag₇PS₆ from the Materials Project", "solid Ag₂MgP₂S₆ from the Materials Project"]}}, "structure": {"cell": {"a": 5.503, "c": 9.73}, "sites": [["Ag", "2a", 0, 0, 0], ["Cu", "4d", 0, 0.5, 0.25], ["P", "2b", 0, 0, 0.5], ["S", "8i", 0.2139, 0.2139, 0.3722]], "relaxed_in": "r²SCAN", "starting_structure": "a calculated one from the Alexandria database"}, "ground_state": {"method": "r²SCAN", "program": "our DFT code", "energy_above_hull_meV_per_atom": 0, "magnetic_order": "none"}, "notes_on_the_results": {"notes": ["Aligned by the mean electrostatic potential, HSE06's valence-band top lies 0.70 eV below r²SCAN's, and its conduction-band bottom 0.19 eV above r²SCAN's, whose gap is 1.64 eV with the supercell's settings. Unless it is said below, a deep level stays put while those edges move, so its depth changes by that edge's shift.", "The level (+1/−1) takes more than one electron at once, but there the charge 0 lies 0.05 eV higher with its electron self-trapped (and its self-interaction taken out), so near that a negative U isn't shown.", "At a charge of +1, it has 4 S at 2.42 Å, where Cu had 4 S at 2.30 Å. At a charge of −1, it has 4 S at 2.31 to 2.48 Å, where Cu had 4 S at 2.30 Å, and one S atom has moved 0.7 Å off its site.", "The following capture's numbers are only for information, and aren't settled, since one of its two states is never stable. At a charge of 0 the defect can capture a hole from the valence-band top, which frees 2.03 eV. The atoms then move, by 3.8 amu^½ Å in mass-weighted distance, and give 0.59 eV to phonons, so the emission peaks at 1.44 eV. Of that relaxation, 0.03 eV is the correction for the cell's size, mostly for the ions' polarisation beyond it. The motion and its forces are only those within the cell. By the forces that set off that motion, the phonons' mean energy is 28 meV, and so the Huang–Rhys factor is 21. That makes the band 0.31 eV wide at half its height in the cold, and 0.43 eV at 300 K. The two states' parabolas cross 0.87 eV up, which is the classical barrier to capture without light. Any error in HSE06's gap passes into these energies. This capture is at the level (+1/0), 2.03 eV above the valence-band top and 0.50 eV below the conduction-band bottom. That isn't among the levels above, since the state at a charge of 0 misses being stable by 0.05 eV where it comes nearest. In that state the electron traps itself. 22% of its orbital is on one S, with 21% on one P and 21% in all on three more S nearby. The first S's bond to P, of 2.09 Å, lengthens by 0.31 Å, its bond to Cu, of 2.31 Å, shortens by 0.07 Å, its bond to Mg, of 2.42 Å, shortens by 0.08 Å, and its bond to Ag, of 2.56 Å, shortens by 0.11 Å. The S moves 0.25 Å relative to those neighbours.", "With the Fermi level at the valence-band top, the formation energy is 1.96 eV at a charge of 0. By these runs that charge is never stable.", "With the Fermi level less than 0.08 eV above the valence-band top its energy is below zero, so it would form until it had pushed the Fermi level back.", "Another form of this crystal is 2 meV per atom lower, so this one may be unstable to a distortion that this supercell can't hold."], "on_the_method": {"known_error": "Twenty donors' levels were 0.15 eV from measured ones on average, but the seven deeper than 0.1 eV were 0.4 off and the worst 1.4; formation energies were 0.5 eV off for Schottky and Frenkel pairs, nearly all in halides, and a like calculation of neutral oxygen vacancies was 0.8 eV off."}}, "run_times": {"this_property": ["Our DFT code, r²SCAN single point (8 atoms, 75 k-points): 4 s on 4 vCPUs (AMD EPYC).", "Our DFT code, HSE06 single point with band energies (8 atoms, 75 k-points, bands at 3 k-points): 39 s on 16 vCPUs (AMD EPYC).", "Our DFT code, r²SCAN single point with band energies (8 atoms, 147 k-points, bands at 4 k-points): 10 s on 4 vCPUs (AMD EPYC).", "Our DFT code, r²SCAN DFPT Γ-point phonons, permittivity and Born charges with their ground state (8 atoms, 5×5×5 k-mesh, further k-points of its own for the field's response): 34 s on 16 vCPUs (AMD EPYC).", "pydefect, finite-size charge corrections, 13 runs: 2 to 3 s each on 4 vCPUs (AMD EPYC), summing to 32 s.", "Its runs, timed or not, include those on the perfect crystal, and any on an element, but not those behind its hull of competing phases."]}}